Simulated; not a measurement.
{"formula": "Fr2AgFeF6", "space_group": "Fm-3m", "property": "refractive index and optical absorption", "method": {"name": "r²SCAN+U by independent particles, moved to HSE06's gap, without excitons, local fields, phonons or spin–orbit coupling", "program": "dft", "known_error": "We have no test on magnets, and in our tests on 54 other crystals with direct gaps over 1.2 eV, it missed the refractive index measured below the gap by 3% on average."}, "notes": ["In a magnet one shift for all transitions is crude, and those within an ion's own shell, which colour many such crystals, are missing. Its magnetic order, with its orbitals, has less symmetry than the given structure, and so adds to any difference between polarisations. Domains, or warmth, would average that part out.", "Spin–orbit coupling, which is left out, narrows the band gap by an estimated 0.07 eV, and may move the onsets by as much.", "The onsets share the error of HSE06's gap. In our tests on 44 magnetic insulators of 3d metals, HSE06 missed the measured gap, mostly an edge of absorption, by 0.7 eV on average, and was usually too wide.", "The remaining notes are on the crystal's structure and ground state.", "Nearly all the compounds of Fr from which the hull is built are copies of like elements' compounds, so a missing competing phase is likelier than usual.", "In our tests on five chlorides and bromides, the gap in r²SCAN with a U was up to 1.5 eV too narrow. We have tested no fluoride, whose gap may be several eV too narrow.", "r²SCAN+U can choose the wrong magnetic order, or give one to a crystal that really has none."], "caution": "Some of these results are doubtful; see the notes after them.", "values": {"refractive_index_at_long_wavelengths": 1.65, "electronic_permittivity": 2.74, "refractive_index_at_589_nm": 1.68, "abbe_number": 44, "onset_of_direct_absorption_at_1_per_μm_eV": 4.89, "onset_above_band_gap_eV": 0.85, "onset_of_direct_absorption_at_10_per_μm_eV": 5.09, "direct_absorption_at_589_nm_per_μm": 0, "efficiency_of_an_ideal_solar_cell_0.5_μm_thick_by_direct_absorption_percent": 0.0}, "structure": {"cell": {"a": 8.948}, "sites": [["Fr", "8c", 0.25, 0.25, 0.25], ["Ag", "4a", 0, 0, 0], ["Fe", "4b", 0.5, 0.5, 0.5], ["F", "24e", 0.281, 0, 0]], "relaxed_in": "r²SCAN+U (U = 2.5 eV on Fe)", "starting_structure": "a guess, made by putting other elements into another crystal's structure, with its cell estimated from like compounds, by learned potentials and a fit to DFT's volumes"}, "ground_state": {"method": "r²SCAN+U", "program": "dft", "energy_above_hull_meV_per_atom": 0, "magnetic_order": "antiferromagnetic"}, "notes_on_the_results": {"notes": ["Every transition is moved up by 1.40 eV, which makes the least direct gap 4.04 eV, as in HSE06. That is also its band gap.", "The transition across r²SCAN+U's least direct gap is forbidden or nearly so: its Kane energy 2|p|²/m is under 0.01 eV. No transition at that point up to 3.0 eV higher has a mean Kane energy of 1 eV.", "Direct absorption that is under 1 per μm, but can still matter in a thick piece, begins at the least direct gap of 4.04 eV.", "The polarisations' onsets lie close together: their spread, from where one reaches 1 per μm to where all do, is 0.07 eV.", "Up to 11 eV, the mean ε₂, smoothed by 0.1 eV, has peaks of 2.1 at 5.3 eV, 1.4 at 6.8 eV, 0.88 at 7.8 eV and 2.1 at 8.9 eV.", "The order of its spins splits polarisations that the given structure makes alike, so the spread of the onsets is unsure, and the birefringence may owe something to that order."]}, "run_times": {"this_property": ["HSE06 single point with band energies (20 atoms, 18 k-points, bands at 3 k-points, spin-polarised): 24 s on 32 vCPUs (Intel Xeon).", "r²SCAN+U single point with independent-particle optics, 2 runs (20 atoms, 108 k-points, spin-polarised): 24 s (1 k-point for the optics, 45 empty bands) and 6.6 min (82 empty bands, k·p interpolation between the k-points) on 16 vCPUs (AMD EPYC).", "Together these used 2.1 vCPU-hours."]}}